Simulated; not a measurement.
{"formula": "InF", "space_group": "Pnma", "property": "Bader charges", "method": {"name": "r²SCAN+rVV10, with Bader's analysis of the density", "program": "our DFT code", "known_error": "In our tests on over 100 crystals, our DFT code's and VASP's mean charges of an element differed by 0.01 e in the median, and by about 0.3 e at most, in perchlorates, where our DFT code's match a calculation with all the electrons."}, "notes": ["A Bader charge is not an oxidation state: in a salt it's usually smaller, and in an alloy it also counts how the atoms share the space.", "Our own script averages the atoms' charges, and gives any maximum of the density on a bond between two like atoms of a non-metal or metalloid to those atoms.", "Electrons between the atoms, as in an electride, count as an atom's unless the density has a maximum there."], "caution": "The crystal's structure or ground state is in some doubt; see the notes after the results.", "structure": {"cell": {"a": 4.664, "b": 4.092, "c": 7.914}, "sites": [["In", "4c", 0.2193, 0.25, 0.1129], ["F", "4c", 0.5204, 0.25, 0.8947]], "relaxed_in": "r²SCAN+rVV10", "starting_structure": "a calculated one from the Alexandria database"}, "values": {"mean_charges_e": {"In": 0.82, "F": -0.82}, "mean_basin_volumes_Å3": {"In": 24.1, "F": 13.7}}, "ground_state": {"method": "r²SCAN+rVV10", "program": "our DFT code", "energy_above_hull_meV_per_atom": 69, "magnetic_order": "none"}, "notes_on_the_results": {"notes": ["The remaining notes are on the crystal's structure and ground state.", "Another structure of this formula, one built by analogy with a form of TlF, in space group Pbcm, lies 33 meV per atom below the crystal."]}, "run_times": {"this_property": ["Our DFT code, r²SCAN+rVV10 single point with Bader charges (8 atoms, 576 k-points): 27 s on 4 vCPUs (Intel Xeon)."]}}